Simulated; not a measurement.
{"formula": "CuI", "space_group": "F-43m", "property": "sound speeds, the Debye temperature, and rough estimates of the thermal conductivity", "method": {"name": "Christoffel's equation for sound, starting from the crystal as relaxed in RPBE", "program": "dft", "run_in": "RPBE", "by_quantity": ["Debye temperature, longitudinal speed of sound, transverse speed of sound: RPBE, from the elastic constants"], "in_general": "The elastic constants, from strained cells in the ground state's own method, give the speeds and the Debye temperature. Cahill's model gives the conductivity of a glass, and Slack's formula a rough one for the crystal, with no scattering calculated and the anharmonicity guessed from Poisson's ratio. In our test on 51 measured crystals, with r²SCAN's elastic constants, Slack's was typically off by a factor of 2.6, either way. The ground state's own program gives the stresses. Our own scripts fit the elastic constants to them, and apply the published formulas."}, "values": {"longitudinal_sound_speed_of_a_polycrystal_in_km/s": 3.05, "shear_sound_speed_of_a_polycrystal_in_km/s": 1.62, "Debye_mean_of_the_sound_speeds_in_km/s": 1.79, "highest_sound_speed_in_any_direction_in_km/s": 3.28, "lowest_sound_speed_in_any_direction_in_km/s": 1.25, "acoustic_impedance_of_a_polycrystal_in_MRayl": 16.2, "Debye_temperature_from_the_elastic_constants_in_K": 172, "least_lattice_thermal_conductivity_at_300_K_by_Cahill's_model_in_W/(m_K)": 0.36, "lattice_thermal_conductivity_at_300_K_by_Slack's_formula_in_W/(m_K)": 3.0}, "structure": {"cell": {"a": 6.194}, "sites": [["Cu", "4a", 0, 0, 0], ["I", "4c", 0.25, 0.25, 0.25]], "relaxed_in": "RPBE", "starting_structure": "a measured one from the Crystallography Open Database"}, "notes_on_the_results": {"notes": ["Sound, from the elastic constants by the DFT code's RPBE: in a polycrystal 3.05 km/s lengthwise and 1.62 in shear, from a bulk modulus of 30.9 GPa, a shear modulus of 14.0 GPa and a density of 5.32 g/cm³. Its acoustic impedance is 16.2 MRayl.", "The three waves' speeds in km/s are 2.81, 1.93 and 1.93 along a. Over all directions they range from 1.25 to 3.28.", "Debye temperature: 172 K, from a mean speed of 1.79 km/s, which is over the single crystal's directions and weights the slowest waves most.", "Cahill's model gives 0.36 W/(m K) at 300 K for the conductivity that its lattice would have as a glass, which is roughly the least that it could have.", "Slack's formula gives 3 W/(m K) at 300 K, for 2 atoms in the primitive cell and a Grüneisen parameter of 1.79, which is only guessed from Poisson's ratio, 0.30. No scattering of phonons was calculated."]}, "run_times": {"this_calculation": ["RPBE relaxation in a fixed cell for the elastic constants, 2 runs (2 atoms, 7×7×7 k-mesh, 3 steps): 7 to 8 s each on 4 vCPUs (Intel Xeon)."]}}